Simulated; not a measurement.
{"formula": "ScIrPdAl", "space_group": "F-43m", "property": "relaxed structure and formation energy", "method": {"name": "r²SCAN", "program": "our DFT code", "known_error": "On alloys and other crystals with few anions or none in our tests, it missed measured formation enthalpies by 0.05 eV per atom and volumes by 1.5% on average. Its competing phases and elements may have used any of our builds. Put on one zero, their energies agreed within 0.13 meV per atom in nine of ten, but about one magnetic run in fifty ended in another state."}, "notes": ["A learned potential took the relaxation's first steps, and DFT finished it. No distortion of lower symmetry was looked for, except any that an order of spins or orbitals brings, so the crystal may be unstable against one.", "The values with spin–orbit coupling rest on a further run, with no atom moved. All the others leave it out. In our tests on six compounds, our DFT code and VASP differed by 0.01 eV per atom on average in the coupling's effect on the formation energy.", "The hull is built from a list of measured and predicted phases of these elements, in the same method. Most of those were relaxed by a learned potential and then loosely by DFT, which in a few left the potential's cell as it was.", "In our tests the cohesive energies of 22 transition metals missed by 0.4 eV per atom on average, and a compound carries its elements' errors in proportion.", "The states at the Fermi level are averaged over about 0.1 eV.", "Our list of phases has no other structure of this formula, so none was compared."], "values": {"formation_energy_eV_per_atom": -1.003, "energy_above_hull_meV_per_atom": 27, "cohesive_energy_eV_per_atom": 5.71, "band_gap_eV": 0.0, "states_at_fermi_level_per_eV_per_atom": 0.46, "unenhanced_sommerfeld_coefficient_mJ_per_K2_per_mol_of_atoms": 1.09, "density_g_per_cm3": 9.97, "volume_Å3_per_atom": 15.44, "magnetic_order": "none", "formation_energy_with_spin_orbit_eV_per_atom": -0.988, "band_gap_with_spin_orbit_eV": 0.0, "states_at_fermi_level_with_spin_orbit_per_eV_per_atom": 0.47, "dimensions_of_bonding": 3, "is_polar": false, "nearest_neighbours_Å": {"Ir–Al": 2.72, "Sc–Ir": 2.72, "Sc–Pd": 2.72}, "neighbours": {"Sc": "4 Ir at 2.72 Å, 4 Pd at 2.72 Å and 6 Al at 3.14 Å", "Ir": "4 Al at 2.72 Å, 4 Sc at 2.72 Å and 6 Pd at 3.14 Å", "Pd": "4 Sc at 2.72 Å, 4 Al at 2.72 Å and 6 Ir at 3.14 Å", "Al": "4 Ir at 2.72 Å, 4 Pd at 2.72 Å and 6 Sc at 3.14 Å"}, "lowest_mixture_of_other_formulas": [{"formula": "ScIr2Al", "space_group": "Fm-3m", "share_of_atoms": 0.5, "formation_energy_eV_per_atom": -1.095, "structure_is_from": "the Materials Project"}, {"formula": "ScPd2Al", "space_group": "Fm-3m", "share_of_atoms": 0.5, "formation_energy_eV_per_atom": -0.965, "structure_is_from": "the Materials Project"}], "energy_above_that_mixture_meV_per_atom": 27}, "structure": {"cell": {"a": 6.274}, "sites": [["Sc", "4a", 0, 0, 0], ["Ir", "4c", 0.25, 0.25, 0.25], ["Pd", "4d", 0.75, 0.75, 0.75], ["Al", "4b", 0.5, 0.5, 0.5]], "relaxed_in": "r²SCAN", "before_relaxation": {"source": "a calculated one from the Alexandria database", "space_group": "F-43m", "cell": {"a": 6.316}, "sites": [["Sc", "4a", 0, 0, 0], ["Ir", "4c", 0.25, 0.25, 0.25], ["Pd", "4d", 0.75, 0.75, 0.75], ["Al", "4b", 0.5, 0.5, 0.5]]}}, "notes_on_the_results": {"notes": ["The formation energy is relative to hcp Sc (ferromagnetic in r²SCAN, unlike the real metal; the moments lower that metal by about 40 meV per Sc atom), fcc Ir, fcc Pd (ferromagnetic in r²SCAN, unlike the real metal; the moments lower that metal by about 10 meV per Pd atom) and fcc Al.", "No lower state came from starting with parallel or opposed spins."]}, "run_times": {"relaxation_and_ground_state": ["The learned potential PET-MAD, first guess at the structure, which DFT may not use (4 atoms): 14 s on 4 vCPUs (Intel Xeon).", "Our DFT code, r²SCAN single point, 7 runs: from 5 s (4 atoms, 5×5×5 k-mesh, spin-polarised) to 19 s (8 atoms, 256 k-points, spin-polarised, light settings) on 4 vCPUs (AMD EPYC), summing to 63 s.", "Our DFT code, r²SCAN relaxation, 2 runs (4 atoms): 8 s (9×9×9 k-mesh, 4 steps) and 18 s (15×15×15 k-mesh, 5 steps) on 4 vCPUs (AMD EPYC).", "Our DFT code, r²SCAN single point with band energies (4 atoms, 9×9×9 k-mesh, bands at 132 k-points): 8 s on 4 vCPUs (AMD EPYC).", "Our DFT code, r²SCAN single point with density of states (4 atoms, 13×13×13 k-mesh): 11 s on 4 vCPUs (AMD EPYC).", "Our DFT code, r²SCAN+SOC single point with density of states (4 atoms, 13×13×13 k-mesh): 9 s on 16 vCPUs (AMD EPYC).", "Together these used 11 vCPU-minutes."]}}